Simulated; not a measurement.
{"formula": "ZnInGaO4", "space_group": "R3m", "property": "infrared spectrum", "method": {"name": "r²SCAN, from the harmonic vibrations at Γ and the Born charges", "program": "dft", "known_error": "In our tests of r²SCAN on 200 measured infrared and Raman lines of 41 crystals, half of the frequencies were within 1.6% and nine in ten within 7%, soft ones worst, but no intensity was compared with a measurement."}, "notes": ["By symmetry, the optical modes are 6A1 + 6E, seen in both Raman and infrared spectra.", "The lines are at their harmonic, transverse frequencies. Stability away from Γ wasn't calculated. Only some are described one by one, mostly the strongest. Intensities are areas, averaged over directions and for a mole of the formula as it's written. A relative one has the largest as 100. Brackets give the direction of the field that is absorbed. Only the main shares of the kinetic energy are given. A line with no motion named may still stretch bonds.", "The remaining notes are on the crystal's structure and ground state.", "The gap of an oxide of Zn, Cd, In or tetravalent Sn in r²SCAN is often half the real one."], "caution": "Some of these results are doubtful; see the notes after them.", "structure": {"cell": {"a": 3.311, "c": 25.763}, "sites": [["Zn", "3a", 0, 0, 0], ["In", "3a", 0, 0, 0.2157], ["Ga", "3a", 0, 0, 0.4316], ["O", "3a", 0, 0, 0.0978], ["O", "3a", 0, 0, 0.3553], ["O", "3a", 0, 0, 0.5074], ["O", "3a", 0, 0, 0.9235]], "relaxed_in": "r²SCAN", "starting_structure": "a calculated one from the Materials Project"}, "values": {"infrared_active_lines": 12, "strongest_line_cm-1": 339, "its_intensity_km_per_mol": 893, "total_intensity_km_per_mol": 4161, "highest_polar_longitudinal_frequency_cm-1": 664, "lines": [{"frequency_cm-1": 90, "symmetry": "E (⊥ c)", "relative_intensity": 0, "raman_active": true, "kinetic_energy": "In 43%, Zn 37%"}, {"frequency_cm-1": 192, "symmetry": "A1 (∥ c)", "relative_intensity": 19, "raman_active": true, "kinetic_energy": "O 35%, In 34%, Ga 27%"}, {"frequency_cm-1": 339, "symmetry": "A1 (∥ c)", "relative_intensity": 100, "raman_active": true, "kinetic_energy": "O 55%, Ga 45%"}, {"frequency_cm-1": 350, "symmetry": "E (⊥ c)", "relative_intensity": 77, "raman_active": true, "kinetic_energy": "O 91%"}, {"frequency_cm-1": 375, "symmetry": "E (⊥ c)", "relative_intensity": 99, "raman_active": true, "kinetic_energy": "O 90%"}, {"frequency_cm-1": 423, "symmetry": "E (⊥ c)", "relative_intensity": 70, "raman_active": true, "kinetic_energy": "O 87%", "motion": "stretches Zn–O"}, {"frequency_cm-1": 505, "symmetry": "A1 (∥ c)", "relative_intensity": 34, "raman_active": true, "kinetic_energy": "O 95%"}, {"frequency_cm-1": 558, "symmetry": "E (⊥ c)", "relative_intensity": 55, "raman_active": true, "kinetic_energy": "O 88%", "motion": "stretches Ga–O"}, {"frequency_cm-1": 595, "symmetry": "A1 (∥ c)", "relative_intensity": 5, "raman_active": true, "kinetic_energy": "O 94%"}, {"frequency_cm-1": 648, "symmetry": "A1 (∥ c)", "relative_intensity": 3, "raman_active": true, "kinetic_energy": "O 95%", "motion": "stretches Ga–O"}], "all_absorbing_lines_cm-1": [90, 138, 192, 225, 339, 350, 375, 423, 505, 558, 595, 648], "their_relative_intensities": [0, 0, 19, 3, 100, 77, 99, 70, 34, 55, 5, 3]}, "ground_state": {"method": "r²SCAN", "program": "dft", "energy_above_hull_meV_per_atom": 22, "magnetic_order": "none"}, "notes_on_the_results": {"notes": ["The second strongest line, at 375 cm⁻¹, is 99% as strong as the strongest, so a small error could make them change places.", "The Born charges, as means over directions and each element's atoms, are 2.17 for Zn, 3.22 for In, 3.06 for Ga and −2.11 for O."]}, "run_times": {"this_property": ["r²SCAN DFPT Γ-point phonons, permittivity and Born charges with their ground state (7 atoms, 256 k-points, 256-point k-mesh for the field's response in a reduced basis): 5.9 min on 16 vCPUs (Intel Xeon)."]}}